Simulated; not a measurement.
{"formula": "Ni4AlSi2", "space_group": "P2_1/m", "property": "electric field gradients and quadrupole couplings", "method": {"name": "r²SCAN", "program": "our DFT code", "known_error": "In our tests on 74 crystals, 83 quadrupole couplings of various elements lay typically 10% from the measured ones, and within 25% four times in five, though small ones can be far off."}, "notes": ["The gradients are for atoms at rest. Vzz is the tensor's principal value of largest size. A coupling is the size of eQVzz/h, for the isotope's tabulated quadrupole moment Q (Stone, IAEA, INDC(NDS)-0833, 2021). A site's number counts its element's sites in the structure's order.", "The gradient at Ni1, Ni2, Ni3 and Ni4 is less sure than the known error says. In our repeats of gradients over 0.3 × 10²¹ V/m² that passed our other checks, our DFT code's and VASP's sizes differed by over a quarter at 17 of 48 sites of Ni and 12 of 44 of Ir, against 4% of all others."], "values": {"sites": {"Ni1": {"Vzz_1e21_V_per_m2": -2.11, "asymmetry": 0.59, "isotope": "61Ni", "quadrupole_coupling_size_MHz": 8.28, "highest_NQR_line_MHz": 4.37}, "Ni2": {"Vzz_1e21_V_per_m2": 3.66, "asymmetry": 0.53, "isotope": "61Ni", "quadrupole_coupling_size_MHz": 14.3, "highest_NQR_line_MHz": 7.49}, "Ni3": {"Vzz_1e21_V_per_m2": -3.12, "asymmetry": 0.08, "isotope": "61Ni", "quadrupole_coupling_size_MHz": 12.2, "highest_NQR_line_MHz": 6.11}, "Ni4": {"Vzz_1e21_V_per_m2": -2.44, "asymmetry": 0.6, "isotope": "61Ni", "quadrupole_coupling_size_MHz": 9.54, "highest_NQR_line_MHz": 5.05}, "Al": {"Vzz_1e21_V_per_m2": 3.22, "asymmetry": 0.09, "Vzz_axis": "at 87° to its shortest bond (to Ni)", "isotope": "27Al", "quadrupole_coupling_size_MHz": 11.4, "highest_NQR_line_MHz": 3.42}, "Si1": {"Vzz_1e21_V_per_m2": -3.09, "asymmetry": 0.27}, "Si2": {"Vzz_1e21_V_per_m2": 3.18, "asymmetry": 0.05}}}, "structure": {"cell": {"a": 5.811, "b": 3.718, "c": 7.479, "beta": 95.35}, "sites": [["Ni", "2e", 0.0054, 0.25, 0.3577], ["Ni", "2e", 0.4596, 0.25, 0.388], ["Ni", "2e", 0.66, 0.25, 0.0911], ["Ni", "2e", 0.9774, 0.25, 0.8815], ["Al", "2e", 0.2888, 0.25, 0.6853], ["Si", "2e", 0.2722, 0.25, 0.1054], ["Si", "2e", 0.7721, 0.25, 0.599]], "relaxed_in": "r²SCAN", "starting_structure": "a calculated one from the Alexandria database"}, "ground_state": {"method": "r²SCAN", "program": "our DFT code", "energy_above_hull_meV_per_atom": 51, "magnetic_order": "none"}, "notes_on_the_results": {"notes": ["By Löwdin's projections, Al's p orbital along the axis of Vzz holds 0.68 electrons, and the two across it 0.87 each on average. These counts move charge from anions to cations, so they compare only between sites with like neighbours, and to about 0.03 electron. In our tests an imbalance of under 0.2 electron followed the gradient poorly.", "At Ni1, Ni2, Ni3, Ni4, Si1 and Si2, a coarser mesh of k-points may change the gradient by up to a quarter, or by 0.04 × 10²¹ V/m² where it is small."]}, "run_times": {"this_property": ["Our DFT code, r²SCAN single point with electric field gradients, 2 runs (14 atoms): 15 s (540 k-points) and 32 s (1,134 k-points) on 16 vCPUs (AMD EPYC).", "Our DFT code, r²SCAN single point (14 atoms, 540 k-points): 24 s on 16 vCPUs (AMD EPYC).", "Together these used 19 vCPU-minutes."]}}